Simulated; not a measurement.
{"material": "ScB₂ on AlGaN₂(000-1)", "family": "contacts to nitride semiconductors", "design": {"semiconductor": "AlGaN2", "face": "(000-1)", "contact": "ScB2"}, "name": "ScB₂ on AlGaN₂(000-1)", "semiconductor": "AlGaN2", "semiconductor_face": "(000-1)", "contact": "ScB2", "contact_structure": "relaxed from COD 1510831", "contact_space_group": "P6/mmm", "spin": "none, so any magnetic order is left out", "terminating_element": null, "segregated_element": null, "method": "Periodic cells of alternating semiconductor and contact, each with two interfaces and its own orientation of the contact, which takes the strain. The learned potential PET-MAD chose each cell's endings and arrangement. Our DFT code then relaxed all but the semiconductor's middle in r²SCAN (PAW, 480 eV). A barrier joins r²SCAN's Fermi level to the bulk's HSE06 band edges through the electrostatic potential in that middle, with spin–orbit coupling in the valence edge. It is the named face's, and the interface energy is the mean of that face's and the opposite one's. The interface energy is against the bulk semiconductor and the strained contact, whose strain energy is the learned potential's, at the chemical potentials given, which are in the middle of any range that is left free, and against the pure element for any added atoms. That with no reservoir has each cell at the potentials that favour it least, of those that the two crystals allow with the difference between the two mixed elements held as given. A relaxation has settled once its forces are under 0.12 eV/Å and the next step promises under 0.03 eV, or once they are under 0.35 eV/Å and two steps have gained under 0.03 eV.", "check_against_measurements": {"summary": "This method failed its comparison with measurements on such contacts. Against published electron barriers of 13 contacts on GaN and AlN, it was 1.16 eV off (root mean square), though studies of n-type and p-type layers differ by more than that among themselves. Within one study, the difference between two contacts was 1.00 eV off, which is worse than the 0.42 eV of predicting none. AlGaN₂, BN, most compounds and interface energies are unchecked. That comparison came before the search was made to favour stoichiometric faces, and a rerun of most of its cases was still worse than predicting none. The calculated gaps of GaN and AlN are 3.15 and 5.61 eV, against a measured 3.43 (Liu et al., MRS Proceedings) and 6.02 (Physical Review B 82, 075208, 2010). So these values are this method's, and aren't known to be a real contact's.", "properties": {}}, "notes": ["across this face the ordered alloy is a stack of pure planes, and each face is tried with only three of its four endings, so which parent compound's layer the contact meets, and a surplus of up to a plane, needn't be a preference", "on this polar face the barrier is rough, as the potential's slope in the semiconductor's middle is followed in a straight line to the face", "every interface is clean and at 0 K; the search lets the outer 3 to 4 Å of each crystal mix, which for a reactive metal can take up most or all of the contact, as that may be only 11 Å thick", "the search is short and can miss the lowest arrangement, and the barriers have no image lowering or band bending", "the k-mesh is shifted to leave out the zone's centre, so states at a band's very edge aren't sampled; a negative barrier means that the Fermi level lies in the band, and its size is rough", "VASP supplied the band edges' small steps from the k-mesh to the true extrema, and the spin–orbit shift", "the two mixed elements' chemical potentials differ as the energies of formation of AlN and GaN do, or as nearly as the contact allows", "in choosing the cells, any more or less N than a stoichiometric face has was priced at whichever end of the semiconductor's range of chemical potentials favours it least", "AlGaN₂ is an ordered crystal, which stands for the alloy with equal parts", "the search could add or remove outer atoms, so the element that meets the contact needn't be the one that usually ends this face"], "caution": "Some of these results are doubtful; see the notes after them.", "electron_barrier_eV": -0.03, "hole_barrier_eV": 4.21, "hse06_band_gap_eV": 4.18, "interface_energy_J_per_m2": -1.03, "interface_energy_with_no_reservoir_J_per_m2": 1.28, "values_are": "means over the cells", "cells_without_a_result": 0, "barrier_standard_error_eV": 0.27, "barrier_standard_error_is": "from the 0.27 eV by which such a contact's cells usually scatter", "chemical_potentials_against_the_elements_eV": {"Al": -2.6, "Ga": -0.65, "N": -0.65, "Sc": -1.37, "B": -0.69}, "cells": [{"contact_face": "(0001)", "contact_strains_percent": [0.1, 0.1], "area_angstrom2": 25.7, "formula": "Al14B25Ga12N30Sc16", "electron_barrier_eV": -0.03, "hole_barrier_eV": 4.21, "interface_energy_J_per_m2": -1.03, "rough_electron_barrier_at_the_opposite_face_eV": 1.81, "k_mesh": [6, 6, 1], "largest_force_eV_per_angstrom": 0.083, "relaxation_settled": true, "thickest_mixed_layer_angstrom": 0.8, "contact_atoms": 41, "contact_atoms_over_3.6_angstrom_from_the_semiconductors": 26, "structure_from_the_learned_potential": {"lattice_angstrom": [[4.718, 2.724, 0.0], [-4.718, 2.724, 0.0], [-1.575, 0.917, 40.179]], "species": ["B", "B", "B", "B", "B", "B", "Sc", "Sc", "Sc", "N", "N", "N", "B", "Al", "Al", "Al", "N", "N", "N", "Ga", "Ga", "Ga", "N", "N", "N", "Al", "Al", "Al", "N", "N", "N", "Ga", "Ga", "Ga", "N", "N", "N", "Al", "Al", "Al", "N", "N", "N", "Ga", "Ga", "Ga", "N", "N", "N", "Al", "Al", "Al", "N", "N", "N", "Ga", "Ga", "Ga", "N", "N", "N", "Sc", "Al", "Al", "N", "N", "N", "Sc", "Sc", "Sc", "B", "B", "B", "B", "B", "B", "Sc", "Sc", "Sc", "B", "B", "B", "B", "B", "B", "Sc", "Sc", "Sc", "B", "B", "B", "B", "B", "B", "Sc", "Sc", "Sc"], "cartesian_positions_angstrom": [[-0.014, 5.436, -15.478], [-1.572, 2.738, -15.477], [1.588, 2.712, -15.477], [-1.57, 4.536, -15.406], [0.002, 1.812, -15.411], [-3.144, 1.812, -15.41], [-1.571, 1.05, -13.65], [0.125, 3.56, -13.648], [1.45, 0.835, -13.648], [4.449, 2.568, -12.366], [1.844, 2.568, -12.367], [-1.572, 3.034, -12.364], [3.146, 1.815, -12.315], [0.002, -0.002, -10.46], [-1.572, 2.722, -10.459], [1.574, 2.722, -10.46], [-1.572, 0.917, -9.906], [0.011, 3.623, -9.906], [1.563, 0.9, -9.906], [-1.572, 0.911, -7.925], [0.004, 3.629, -7.925], [1.569, 0.905, -7.925], [-0.002, -0.003, -7.279], [-1.573, 2.726, -7.28], [1.576, 2.721, -7.279], [-1.571, 2.724, -5.377], [0.001, -0.001, -5.377], [1.574, 2.723, -5.377], [-3.145, 3.63, -4.812], [-1.572, 0.907, -4.812], [0.0, 3.631, -4.812], [-3.145, 3.632, -2.846], [-1.573, 0.908, -2.846], [0.0, 3.632, -2.846], [-1.573, 2.724, -2.178], [0.0, 0.0, -2.178], [1.573, 2.724, -2.178], [-1.573, 2.724, -0.286], [0.0, 0.0, -0.286], [1.573, 2.724, -0.286], [-3.145, 3.632, 0.286], [-1.573, 0.908, 0.286], [0.0, 3.632, 0.286], [-3.145, 3.632, 2.252], [-1.573, 0.908, 2.252], [0.0, 3.632, 2.252], [-1.573, 2.724, 2.919], [0.0, 0.0, 2.919], [1.573, 2.724, 2.919], [-1.571, 2.724, 4.781], [0.001, 0.001, 4.807], [1.574, 2.724, 4.781], [-3.129, 3.641, 5.401], [-1.589, 0.917, 5.401], [0.0, 3.614, 5.402], [3.12, 3.648, 7.325], [-0.0, 3.605, 7.326], [-3.121, 3.648, 7.325], [-0.001, 0.002, 7.883], [-1.573, 2.725, 8.11], [1.573, 2.726, 8.111], [0.0, 0.002, 9.893], [-1.573, 2.726, 9.989], [1.573, 2.727, 9.989], [1.669, 0.967, 10.774], [-0.001, 3.521, 10.773], [-1.671, 0.967, 10.774], [1.572, 4.54, 12.387], [-0.004, 1.821, 12.387], [3.14, 1.817, 12.386], [-0.001, 5.448, 14.059], [1.572, 2.724, 14.06], [-1.574, 2.724, 14.06], [-3.145, 3.634, 14.116], [-0.003, 3.629, 14.116], [3.14, 3.634, 14.117], [3.143, 1.82, 15.88], [-0.003, 1.819, 15.88], [-3.149, 1.82, 15.88], [-1.574, 2.726, 17.641], [-0.001, 5.45, 17.641], [1.572, 2.726, 17.641], [1.571, 0.91, 17.646], [3.143, 3.634, 17.646], [-0.002, 3.634, 17.646], [3.143, 1.821, 19.419], [-0.002, 1.821, 19.419], [-3.148, 1.821, 19.419], [-1.573, 2.727, 21.191], [-0.001, 5.451, 21.192], [1.572, 2.727, 21.189], [1.571, 0.912, 21.185], [3.143, 3.636, 21.185], [-0.002, 3.636, 21.185], [3.144, 1.823, 22.962], [-0.002, 1.823, 22.962], [-3.147, 1.823, 22.962]]}, "structure_relaxed_in_r2scan": {"lattice_angstrom": [[4.718, 2.724, 0.0], [-4.718, 2.724, 0.0], [-1.575, 0.916, 40.109]], "species": ["B", "B", "B", "B", "B", "B", "Sc", "Sc", "Sc", "N", "N", "N", "B", "Al", "Al", "Al", "N", "N", "N", "Ga", "Ga", "Ga", "N", "N", "N", "Al", "Al", "Al", "N", "N", "N", "Ga", "Ga", "Ga", "N", "N", "N", "Al", "Al", "Al", "N", "N", "N", "Ga", "Ga", "Ga", "N", "N", "N", "Al", "Al", "Al", "N", "N", "N", "Ga", "Ga", "Ga", "N", "N", "N", "Sc", "Al", "Al", "N", "N", "N", "Sc", "Sc", "Sc", "B", "B", "B", "B", "B", "B", "Sc", "Sc", "Sc", "B", "B", "B", "B", "B", "B", "Sc", "Sc", "Sc", "B", "B", "B", "B", "B", "B", "Sc", "Sc", "Sc"], "cartesian_positions_angstrom": [[-0.01, 5.437, -15.48], [-1.572, 2.733, -15.48], [1.583, 2.714, -15.48], [-1.572, 4.534, -15.426], [0.001, 1.811, -15.438], [-3.146, 1.811, -15.438], [-1.572, 1.008, -13.682], [0.091, 3.574, -13.679], [1.482, 0.85, -13.679], [4.451, 2.569, -12.361], [1.841, 2.569, -12.361], [-1.572, 3.033, -12.36], [3.146, 1.815, -12.298], [0.001, 0.0, -10.486], [-1.572, 2.723, -10.485], [1.572, 2.724, -10.486], [-1.572, 0.92, -9.898], [0.011, 3.626, -9.898], [1.563, 0.902, -9.897], [-1.572, 0.913, -7.943], [0.005, 3.629, -7.943], [1.568, 0.905, -7.943], [-0.003, -0.002, -7.271], [-1.572, 2.728, -7.272], [1.576, 2.722, -7.271], [-1.572, 2.725, -5.385], [-0.001, -0.0, -5.385], [1.574, 2.724, -5.385], [-3.146, 3.632, -4.799], [-1.573, 0.908, -4.799], [0.001, 3.632, -4.799], [-3.145, 3.632, -2.846], [-1.573, 0.908, -2.846], [0.0, 3.632, -2.846], [-1.573, 2.724, -2.178], [0.0, 0.0, -2.178], [1.573, 2.724, -2.178], [-1.573, 2.724, -0.286], [0.0, 0.0, -0.286], [1.573, 2.724, -0.286], [-3.145, 3.632, 0.286], [-1.573, 0.908, 0.286], [0.0, 3.632, 0.286], [-3.145, 3.632, 2.252], [-1.573, 0.908, 2.252], [0.0, 3.632, 2.252], [-1.573, 2.724, 2.919], [0.0, 0.0, 2.919], [1.573, 2.724, 2.919], [-1.573, 2.725, 4.795], [-0.0, 0.001, 4.827], [1.572, 2.725, 4.794], [-3.129, 3.643, 5.393], [-1.59, 0.919, 5.393], [-0.0, 3.613, 5.393], [3.118, 3.649, 7.344], [-0.001, 3.604, 7.344], [-3.12, 3.649, 7.344], [-0.001, 0.002, 7.858], [-1.574, 2.726, 8.099], [1.572, 2.726, 8.1], [-0.002, 0.004, 9.908], [-1.574, 2.727, 10.014], [1.571, 2.727, 10.015], [1.666, 0.965, 10.741], [-0.002, 3.527, 10.74], [-1.668, 0.966, 10.741], [1.573, 4.54, 12.381], [-0.001, 1.822, 12.382], [3.14, 1.819, 12.381], [-0.002, 5.45, 14.037], [1.571, 2.727, 14.041], [-1.575, 2.727, 14.042], [-3.145, 3.636, 14.086], [-0.002, 3.633, 14.086], [3.14, 3.637, 14.087], [3.143, 1.82, 15.847], [-0.002, 1.82, 15.847], [-3.147, 1.819, 15.848], [-1.575, 2.728, 17.604], [-0.002, 5.452, 17.602], [1.57, 2.728, 17.6], [1.571, 0.912, 17.603], [3.143, 3.636, 17.603], [-0.002, 3.636, 17.603], [3.143, 1.82, 19.366], [-0.001, 1.82, 19.366], [-3.148, 1.82, 19.366], [-1.575, 2.728, 21.131], [-0.003, 5.452, 21.132], [1.57, 2.727, 21.124], [1.57, 0.914, 21.131], [3.142, 3.635, 21.131], [-0.002, 3.635, 21.131], [3.145, 1.819, 22.893], [-0.004, 1.819, 22.893], [-3.148, 1.822, 22.893]]}}], "notes_on_the_results": {"notes": ["in cell 1 one or more of the contact's atoms have at least four N neighbours, as in their nitride, which the mixed layer's thickness can miss; the barrier is that of this reacted interface", "in cell 1 the two interfaces together hold much more N than the semiconductor's formula gives, as the search could add and remove atoms; a real contact with less N to draw on could have another barrier", "at electron barriers under 0.21 eV the Fermi level is inside r²SCAN's own conduction band, whose electrons may hold the barrier up", "a negative interface energy may mean that the two crystals gain by reacting, or may come from where a free chemical potential was put in its range. The barrier is that of the arrangements found, and another search could give a different one", "the search could add or remove atoms at the chemical potentials given, as if from a reservoir, and the interface energy includes what that gained; had the two crystals been their only source, with pure elements left over or the alloy's proportions shifted, the same cells would give 1.28 J/m², or less if those elements reacted in turn"]}, "run_times": ["structure search with the learned potential PET-MAD, 2 runs (97 to 211 atoms): 386 to 954 s each on 16 vCPUs (AMD EPYC, Intel Xeon).", "r²SCAN relaxation in our DFT code (97 atoms): 171 s on 16 vCPUs (Intel Xeon).", "r²SCAN single point in our DFT code (97 atoms): 480 s on 16 vCPUs (Intel Xeon)."]}